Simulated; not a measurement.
{"formula": "ScW", "space_group": "P4/nmm", "property": "Bader charges", "method": {"name": "r²SCAN, with Bader's analysis of the density", "program": "our DFT code", "known_error": "In our tests on over 100 crystals, our DFT code's and VASP's mean charges of an element differed by 0.01 e in the median, and by about 0.3 e at most, in perchlorates, where our DFT code's match a calculation with all the electrons."}, "notes": ["A Bader charge is not an oxidation state: in a salt it's usually smaller, and in an alloy it also counts how the atoms share the space.", "Our own script averages the atoms' charges, and gives any maximum of the density on a bond between two like atoms of a non-metal or metalloid to those atoms.", "Electrons between the atoms, as in an electride, count as an atom's unless the density has a maximum there.", "The values leave out spin–orbit coupling."], "values": {"mean_charges_e": {"Sc": 1.21, "W": -1.21}, "mean_basin_volumes_Å3": {"Sc": 14.2, "W": 25.4}}, "structure": {"origin_choice": 2, "cell": {"a": 3.233, "c": 7.572}, "sites": [["Sc", "2c", 0.25, 0.25, 0.1739], ["W", "2c", 0.25, 0.25, 0.5916]], "relaxed_in": "r²SCAN", "starting_structure": "a calculated one from the Alexandria database"}, "ground_state": {"method": "r²SCAN", "program": "our DFT code", "energy_above_hull_meV_per_atom": 141, "magnetic_order": "none"}, "run_times": {"this_property": ["Our DFT code, r²SCAN single point with Bader charges (4 atoms, 2,700 k-points): 16 s on 4 vCPUs (AMD EPYC)."]}}